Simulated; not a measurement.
{"formula": "SrHfO3", "space_group": "I4/mcm", "property": "effective masses", "method": {"name": "r²SCAN without spin–orbit coupling or phonons, as the bare bands' conductivity masses, averaged over each edge's carriers at 300 K", "program": "The DFT code and BoltzTraP2 26.3.1", "known_error": "In our tests against HSE06 with spin–orbit coupling, r²SCAN's mean masses were 8% off for the electrons of 12 semiconductors and 13% off for the holes of nine, which were mostly too light."}, "notes": ["A carrier's mass is the harmonic mean over directions.", "The distance to the next band is the least at one k-point, among the states within 0.1 eV of the edge.", "Coordinates of k are in the reciprocal axes of the conventional cell.", "The remaining notes are on the crystal's structure and ground state.", "A real form can lie above another if it is made at high pressure or temperature. DFT can also misrank two forms, as r²SCAN puts rutile above anatase, and hcp Co above bcc.", "The gap in r²SCAN is typically 20 to 30% too narrow, by our tests.", "With spin–orbit coupling a gap in r²SCAN is usually too narrow, so it needn't be nearer the real one than the gap without."], "caution": "The crystal's structure or ground state is in some doubt; see the notes after the results.", "structure": {"cell": {"a": 5.743, "c": 8.294}, "sites": [["Sr", "4b", 0, 0.5, 0.25], ["Hf", "4c", 0, 0, 0], ["O", "4a", 0, 0, 0.25], ["O", "8h", 0.1959, 0.6959, 0]], "relaxed_in": "r²SCAN", "starting_structure": "a calculated one from the Materials Project"}, "values": {"electron_mass_mₑ": 0.64, "electron_masses_by_direction_mₑ": {"in the ab plane": 0.79, "along c": 0.47}, "electron_density_of_states_mass_mₑ": 1.4, "effective_density_of_conduction_states_at_300_K_per_cm3": 4e+19, "conduction_bottom_at": "Γ", "distance_to_the_next_conduction_band_eV": 0.0, "hole_mass_mₑ": 2.4, "hole_masses_by_direction_mₑ": {"in the ab plane": 3.0, "along c": 1.7}, "hole_density_of_states_mass_mₑ": 8.9, "effective_density_of_valence_states_at_300_K_per_cm3": 6.6e+20, "valence_top_at": "zone-boundary point k = (0.5, 0.5, 0)", "distance_to_the_next_valence_band_eV": 0.0}, "ground_state": {"method": "r²SCAN", "program": "dft", "energy_above_hull_meV_per_atom": 7, "magnetic_order": "none"}, "notes_on_the_results": {"notes": ["Two bands meet at the conduction bottom.", "The remaining notes are on the crystal's structure and ground state.", "The crystal lies 7 meV per atom above another structure of this formula, one from the Materials Project in space group Pnma."]}, "run_times": {"this_property": ["r²SCAN single point with band energies, 3 runs (10 atoms, 75 k-points): from 4 s (bands at 1 k-point) to 27 s (bands at 141 k-points) on 4 vCPUs, summing to 39 s.", "r²SCAN single point with band energies, 4 runs (10 atoms, 75 k-points): from 5 s (bands at 232 k-points) to 15 s (bands at 320 k-points) on 16 vCPUs (AMD EPYC), summing to 38 s.", "BoltzTraP2, band interpolation and Boltzmann transport (10 atoms, 9 bands, 638 irreducible k-points): 27 s on 4 vCPUs (AMD EPYC).", "Together these used 15 vCPU-minutes."]}}